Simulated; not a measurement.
{"formula": "Ge3Ir2Te3", "space_group": "R-3", "property": "effective masses", "method": {"name": "r²SCAN without spin–orbit coupling or phonons, as the bare bands' conductivity masses, averaged over each edge's carriers at 300 K", "program": "The DFT code and BoltzTraP2 26.3.1", "known_error": "In our tests against HSE06 with spin–orbit coupling, r²SCAN's mean masses were 8% off for the electrons of 12 semiconductors and 13% off for the holes of nine, which were mostly too light."}, "notes": ["A carrier's mass is the harmonic mean over directions.", "The distance to the next band is the least at one k-point, among the states within 0.1 eV of the edge.", "Spin–orbit coupling on its heavy atoms can change the masses markedly."], "caution": "The crystal's structure or ground state is in some doubt; see the notes after the results.", "structure": {"cell": {"a": 12.724, "c": 15.642}, "sites": [["Ge", "18f", 0.0012, 0.1643, 0.3399], ["Ge", "18f", 0.0555, 0.7858, 0.9452], ["Ir", "6c", 0, 0, 0.2576], ["Ir", "18f", 0.0015, 0.4972, 0.7454], ["Te", "18f", 0.0225, 0.1847, 0.8341], ["Te", "18f", 0.0515, 0.5972, 0.0982]], "relaxed_in": "r²SCAN", "starting_structure": "a calculated one from the Alexandria database"}, "values": {"electron_mass_mₑ": 0.32, "electron_masses_by_direction_mₑ": {"in the ab plane": 0.34, "along c": 0.29}, "electron_density_of_states_mass_mₑ": 0.57, "effective_density_of_conduction_states_at_300_K_per_cm3": 1.1e+19, "conduction_bottom_at": "Γ", "distance_to_the_next_conduction_band_eV": 0.0, "hole_mass_mₑ": 0.15, "hole_masses_by_direction_mₑ": {"in the ab plane": 0.15, "along c": 0.16}, "hole_density_of_states_mass_mₑ": 0.14, "effective_density_of_valence_states_at_300_K_per_cm3": 1.3e+18, "valence_top_at": "Γ", "distance_to_the_next_valence_band_eV": 0.83}, "ground_state": {"method": "r²SCAN", "program": "dft", "energy_above_hull_meV_per_atom": 0, "magnetic_order": "none"}, "notes_on_the_results": {"notes": ["Two bands meet at the conduction bottom, to within 5 meV.", "The remaining notes are on the crystal's structure and ground state.", "Without spin–orbit coupling, a narrow gap in r²SCAN of a compound of Sb, Te, Hg or Tl can be too wide as well as too narrow."]}, "run_times": {"this_property": ["r²SCAN single point with band energies, 6 runs (32 atoms, 32 k-points): from 17 s (bands at 15 k-points) to 3.0 min (bands at 320 k-points) on 16 vCPUs (AMD EPYC), summing to 12 min.", "BoltzTraP2, band interpolation and Boltzmann transport (32 atoms, 9 bands, 629 irreducible k-points): 9 s on 4 vCPUs (Intel Xeon).", "Together these used 3.1 vCPU-hours."]}}